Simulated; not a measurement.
{"formula": "PdAu14Sn", "space_group": "Amm2", "property": "electric field gradients and quadrupole couplings", "method": {"name": "r²SCAN", "program": "dft", "known_error": "In our tests on 74 crystals, 83 quadrupole couplings of various elements lay typically 10% from the measured ones, and within 25% four times in five, though small ones can be far off."}, "notes": ["Spin–orbit coupling is left out, which can move the gradients at and beside Au and Sn. In our tests it moved some heavy elements' by next to nothing, and Bi's in Bi₂Se₃ by over half."], "caution": "Some of these results are doubtful; see the notes after them.", "structure": {"cell": {"a": 9.706, "b": 5.717, "c": 10.173}, "sites": [["Pd", "2a", 0, 0, 0], ["Au", "2b", 0.5, 0, 0.1662], ["Au", "2b", 0.5, 0, 0.6666], ["Au", "4c", 0.2483, 0, 0.8333], ["Au", "4c", 0.2528, 0, 0.3315], ["Au", "4d", 0, 0.2484, 0.2499], ["Au", "4e", 0.5, 0.2497, 0.9167], ["Au", "8f", 0.25, 0.2487, 0.0822], ["Sn", "2a", 0, 0, 0.4997]], "relaxed_in": "r²SCAN", "starting_structure": "a calculated one from the Alexandria database"}, "values": {"sites": null}, "ground_state": {"method": "r²SCAN", "program": "dft", "energy_above_hull_meV_per_atom": 28, "magnetic_order": "none"}, "notes_on_the_results": {"notes": ["The gradients are for atoms at rest. Vzz is the tensor's principal value of largest size, in 10²¹ V/m², and η its asymmetry. C_Q is the size of eQVzz/h, for ¹⁹⁷Au, which has spin 3/2 and Q = +547 mb (Stone, IAEA, INDC(NDS)-0833, 2021). A site's number counts its element's sites in the structure's order. None is given as a value, since a gradient at Au didn't settle.", "At Au1, Vzz = +1.99 along a and η = 0.27, so ¹⁹⁷Au has C_Q = 26.3 MHz and its NQR line at 13.3 MHz. A coarser mesh of k-points changes it by 15%.", "At Au2, Vzz = +2.25 along a and η = 0.78, so ¹⁹⁷Au has C_Q = 29.7 MHz and its NQR line at 16.3 MHz. A coarser mesh of k-points changes it by 20%.", "The gradient at Au3 didn't settle, since its Vzz of about +1.36 changes by 0.62 on a coarser mesh of k-points.", "At Au4, Vzz = +6.62 along its bonds to Au and Sn and η = 0.19, so ¹⁹⁷Au has C_Q = 87.5 MHz and its NQR line at 44.0 MHz. A coarser mesh of k-points changes it by 5%.", "At Au5, Vzz = +9.13 towards a neighbouring Sn and η = 0.89, so ¹⁹⁷Au has C_Q = 121 MHz and its NQR line at 67.9 MHz. A coarser mesh of k-points changes it by 8%.", "At Au6, Vzz = +1.49 along a and η = 0.79, so ¹⁹⁷Au has C_Q = 19.7 MHz and its NQR line at 10.8 MHz. A coarser mesh of k-points changes it by 24%.", "At Au7, Vzz = +5.89 along its bonds to Au and Sn and η = 0.49, so ¹⁹⁷Au has C_Q = 77.9 MHz and its NQR line at 40.5 MHz. A coarser mesh of k-points changes it by 8%.", "By Löwdin's projections, Au4's d orbitals hold 9.76 electrons, and dxy + dx²−y² − (dxz + dyz)/2 − dz² is +0.01, with z along the axis of Vzz; Au5's d orbitals hold 9.74 electrons, and dxy + dx²−y² − (dxz + dyz)/2 − dz² is +0.05, with z along the axis of Vzz; Au7's d orbitals hold 9.76 electrons, and dxy + dx²−y² − (dxz + dyz)/2 − dz² is +0.02, with z along the axis of Vzz. These counts move charge from anions to cations, so they compare only between sites with like neighbours, and to about 0.03 electron. A positive imbalance makes Vzz more positive, but uneven p orbitals, which aren't counted, often outweigh it.", "Vzz at other sites: Pd +5.89, Sn −7.44.", "At another element's site that isn't called unsure, a coarser mesh of k-points may change the gradient by up to a quarter, or by 0.04 × 10²¹ V/m² where it is small."]}, "run_times": {"this_property": ["r²SCAN single point with electric field gradients, 2 runs (16 atoms, 800 eV cutoff): 1.9 min (320 k-points) and 3.1 min (847 k-points) on 16 vCPUs (Intel Xeon).", "r²SCAN single point (16 atoms, 768 k-points): 2.2 min on 16 vCPUs (Intel Xeon).", "Together these used 1.9 vCPU-hours."]}}